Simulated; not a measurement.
{"material": "amorphous SiO₂/largely crystalline HfO₂ with an oxide layer of 50% Nb and 50% P", "family": "dipole layers between amorphous silica and largely crystalline hafnia", "design": {"dopant": "P", "codopant": "Nb", "share": 50}, "added_cations_1e14_per_cm2": {"Nb": 3.63, "P": 3.63}, "method": "Learned potentials made this structure. NEP89 quenched the two films, and PET-MAD relaxed them, and then, with every mass set to 25 u, melted the middle of the stack at 5000 K, held it at 3200 K for 4.5 ps, cooled it to 1400 K in 9 ps and then to 100 K, and relaxed it. r²SCAN at 500 eV (PAW, Γ point, dipole correction) then relaxed it for up to 12 steps, towards 0.12 eV/Å. Atoms tagged 0 stayed where the potentials put them, and those tagged 2 moved as one body. The undoped stacks' and crystalline oxides' values were calculated beforehand in the DFT code, with the same PAW files. A threshold shift is the vacuum step of a blank, which is the same stack with a layer of HfO₂, less this stack's. In trials with P alone, no chain of bonds joined the silica to the hafnia in 3 of 16 cells. The shift of such a cell is that of two separate faces with the oxide between them, and not of a bonded gate stack.", "check_against_measurements": "This method missed its check: for six elements, differences between mean shifts were 0.32 V off, where 0.25 was allowed and predicting no change gives 0.44. That supports a large change's direction, and not its size. The other quantities are unchecked. No measured shift was compared for Nb. No measured shift was compared for P.", "limits": "There is no silicon channel, gate metal or fixed charge, and the layer was put at the interface by hand. The potentials have no explicit long-range electrostatics. PET-MAD's energies favour large dipoles more than r²SCAN's do, so it probably exaggerates differences between layers. The slab's free faces can set its gap. The melt's height is fixed by an assumed volume for each oxide, which the added thickness mostly repeats.", "note": "This is one small glass. Its step scatters from glass to glass by 0.6 to 1.2 V, depending on the layer, so only the mean of many is a prediction. A state's shares are as the DFT code divides it among the atoms, and another division would give other shares.", "zero_of_the_shifts": "The blank only adds HfO₂ to HfO₂, which should shift nothing, yet its vacuum step lies 0.26 ± 0.05 V from that of the stack with no layer, for an unknown cause. So the zero of these shifts is unsure by about that much, and those from the blank were mostly more negative than the measured ones.", "threshold_shift_of_all_cells_V": {"mean": -0.368, "standard_error": 0.099, "cells": 125, "mean_from_the_stack_with_no_layer": -0.098}, "r2SCAN": {"vacuum_step_hafnia_less_silica_eV": -1.124, "slab_gap_eV": 2.912, "highest_filled_state_shares": {"O": 0.95, "Si": 0.0, "Hf": 0.05, "P": 0.0, "Nb": 0.0}, "lowest_empty_state_shares": {"O": 0.31, "Si": 0.0, "Hf": 0.02, "P": 0.02, "Nb": 0.65}, "threshold_shift_V": -0.495, "largest_force_left_eV_per_angstrom": 0.116, "dopants": {"Nb": {"effective_coordination_number": 5.31, "oxygen_bond_angstrom": 1.971, "share_of_its_oxygens_on_Si": 0.05, "share_of_its_oxygens_on_Hf": 0.52}, "P": {"effective_coordination_number": 3.96, "oxygen_bond_angstrom": 1.537, "share_of_its_oxygens_on_Si": 0.12, "share_of_its_oxygens_on_Hf": 0.38}}, "Si_O_Si_bridges": 45, "oxygens_on_one_Si": 6, "O_O_bonds": 0}, "structure_from_the_learned_potentials": {"cell_angstrom": [10.5, 10.5, 30.0], "elements": "O O O O O O Si Si O Si Si O Si Si O O O Si O O O O O Si O Si O O O O O O Si O O Si Si Si O Si O O O O Si O O O Si O O Si Si Si O Si O O O Si O Si O O O Si O O O Si O O O Hf O Hf O O Hf O O O O O Hf Hf O O O O O O Hf O Hf O O O O Hf O O O O O O Hf Hf Hf Hf O O Hf O O O Hf Hf O O O Hf O O O Hf Hf Hf O Hf O O O Hf Hf O O Hf O O O O O Hf P O Nb O O Nb O O P O O Nb O O O O P O P O O O O O O O O Nb", "tags": "0100101101011100000011111000011001011101100101010000111000100011111111112112211222121222121121121111222111121211222221222121222221211211121121111111111111111111111111111111", "positions_angstrom": [[6.141, 8.973, 7.362], [10.232, 3.161, 11.659], [9.391, 1.949, 9.122], [10.166, 5.298, 6.316], [1.106, 7.81, 9.949], [6.963, 2.756, 8.475], [8.282, 3.202, 9.323], [0.672, 2.287, 12.724], [1.742, 6.793, 5.544], [4.295, 8.79, 10.549], [8.683, 5.002, 6.922], [7.722, 3.28, 10.873], [6.652, 5.927, 12.395], [5.194, 0.988, 13.546], [5.403, 3.307, 6.517], [3.148, 7.397, 7.721], [1.824, 9.548, 8.045], [3.17, 6.574, 6.316], [3.683, 3.306, 8.495], [4.172, 9.455, 9.112], [5.737, 9.048, 11.231], [6.476, 6.079, 10.764], [10.13, 9.65, 13.472], [3.288, 3.389, 10.039], [3.215, 9.705, 11.396], [0.199, 6.823, 6.067], [8.494, 9.266, 6.638], [4.538, 7.1, 5.588], [6.724, 8.22, 5.067], [3.397, 1.889, 10.648], [3.639, 5.61, 17.051], [7.877, 6.436, 6.701], [0.592, 8.653, 8.632], [1.781, 4.007, 10.13], [10.077, 9.801, 9.116], [9.036, 0.414, 9.597], [0.531, 7.398, 11.395], [6.142, 8.776, 12.777], [7.638, 0.006, 8.877], [9.061, 9.429, 12.217], [5.407, 9.867, 13.697], [3.407, 5.007, 6.568], [8.854, 4.558, 8.496], [0.505, 5.806, 11.595], [5.357, 8.448, 6.005], [9.569, 8.09, 11.459], [4.016, 9.436, 6.347], [3.635, 1.142, 13.148], [8.147, 7.855, 5.856], [7.968, 3.675, 6.237], [6.979, 1.038, 6.529], [7.304, 10.127, 7.35], [2.915, 0.779, 11.745], [5.058, 5.811, 9.988], [7.811, 2.975, 13.743], [4.506, 4.257, 7.484], [0.11, 7.644, 7.468], [5.345, 5.358, 8.397], [7.707, 9.088, 12.968], [3.329, 9.028, 7.796], [9.567, 7.525, 5.088], [6.842, 2.643, 6.865], [8.156, 5.971, 13.041], [3.389, 3.254, 17.772], [10.148, 7.32, 14.436], [6.984, 3.071, 12.346], [4.269, 4.543, 10.65], [5.554, 1.681, 14.936], [4.159, 7.163, 10.332], [0.947, 4.265, 11.484], [8.934, 0.202, 11.227], [1.318, 0.984, 11.977], [10.316, 3.595, 24.931], [1.643, 1.222, 20.752], [7.078, 6.695, 17.831], [10.314, 10.285, 23.406], [5.065, 9.167, 23.118], [3.582, 2.437, 20.695], [5.227, 6.643, 20.757], [5.064, 6.445, 22.919], [5.065, 3.915, 23.109], [6.812, 3.596, 24.928], [8.2, 0.268, 19.005], [8.564, 9.17, 23.113], [3.094, 4.068, 19.667], [6.814, 5.034, 23.399], [10.317, 6.401, 24.871], [10.312, 1.152, 24.883], [5.225, 7.468, 16.223], [1.563, 9.165, 23.114], [10.476, 7.949, 20.979], [3.36, 5.291, 21.255], [1.564, 7.693, 24.503], [8.896, 2.983, 20.026], [0.665, 2.816, 15.859], [8.565, 3.92, 23.117], [1.576, 5.467, 19.246], [6.492, 2.356, 20.316], [6.634, 5.13, 21.279], [5.099, 1.054, 20.812], [5.072, 1.194, 22.922], [8.564, 6.448, 22.916], [3.311, 8.841, 24.933], [3.206, 10.383, 21.252], [3.36, 7.808, 20.713], [0.12, 1.921, 14.158], [7.097, 4.088, 19.595], [1.564, 2.446, 24.508], [8.754, 6.975, 20.773], [5.064, 7.694, 24.506], [8.636, 5.429, 19.441], [8.059, 1.586, 16.301], [10.316, 5.032, 23.4], [3.315, 6.399, 24.875], [1.569, 6.442, 22.917], [10.313, 8.842, 24.93], [3.314, 10.279, 23.405], [8.084, 10.334, 17.169], [6.814, 6.402, 24.874], [6.815, 8.843, 24.932], [8.565, 1.2, 22.922], [8.41, 1.136, 20.712], [1.566, 3.913, 23.113], [6.804, 0.028, 21.369], [3.316, 3.593, 24.93], [3.315, 5.031, 23.4], [8.564, 7.698, 24.501], [5.066, 2.448, 24.504], [3.317, 1.151, 24.874], [10.326, 4.269, 19.296], [1.56, 1.193, 22.925], [6.86, 7.677, 20.794], [6.728, 3.951, 17.578], [6.815, 10.286, 23.407], [6.907, 2.964, 15.535], [10.312, 0.476, 21.175], [5.17, 5.224, 19.142], [8.565, 2.447, 24.508], [4.701, 0.025, 19.21], [6.134, 9.662, 17.092], [6.819, 1.153, 24.882], [10.394, 5.361, 21.27], [1.279, 3.047, 20.044], [1.495, 6.741, 20.854], [0.532, 8.494, 14.022], [1.776, 3.571, 12.738], [3.294, 9.272, 19.401], [8.28, 8.363, 16.415], [7.128, 5.27, 15.51], [5.696, 5.63, 17.048], [4.888, 4.061, 15.834], [1.401, 8.985, 15.146], [8.489, 7.308, 17.5], [9.332, 6.205, 16.836], [4.768, 8.03, 18.593], [1.45, 9.926, 17.06], [2.33, 3.928, 15.596], [10.37, 3.444, 17.515], [1.97, 0.298, 18.984], [9.013, 7.889, 18.791], [4.975, 8.682, 17.149], [1.332, 8.0, 12.75], [3.494, 4.155, 16.538], [6.085, 4.427, 12.657], [9.941, 4.424, 14.902], [10.174, 10.03, 17.142], [5.858, 7.196, 13.087], [1.668, 1.164, 16.438], [1.844, 8.459, 18.433], [6.059, 1.71, 12.33], [3.651, 9.438, 16.941], [8.883, 5.822, 14.844]]}, "structure_after_r2SCAN": {"cell_angstrom": [10.5, 10.5, 30.0], "elements": "O O O O O O Si Si O Si Si O Si Si O O O Si O O O O O Si O Si O O O O O O Si O O Si Si Si O Si O O O O Si O O O Si O O Si Si Si O Si O O O Si O Si O O O Si O O O Si O O O Hf O Hf O O Hf O O O O O Hf Hf O O O O O O Hf O Hf O O O O Hf O O O O O O Hf Hf Hf Hf O O Hf O O O Hf Hf O O O Hf O O O Hf Hf Hf O Hf O O O Hf Hf O O Hf O O O O O Hf P O Nb O O Nb O O P O O Nb O O O O P O P O O O O O O O O Nb", "tags": "0100101101011100000011111000011001011101100101010000111000100011111111112112211222121222121121121111222111121211222221222121222221211211121121111111111111111111111111111111", "positions_angstrom": [[6.141, 8.973, 7.362], [10.27, 3.123, 11.575], [9.391, 1.949, 9.122], [10.166, 5.298, 6.316], [1.143, 7.76, 9.884], [6.963, 2.756, 8.475], [8.293, 3.202, 9.304], [0.672, 2.229, 12.648], [1.742, 6.793, 5.544], [4.372, 8.803, 10.546], [8.683, 5.002, 6.922], [7.749, 3.318, 10.84], [6.755, 5.963, 12.332], [5.265, 1.031, 13.536], [5.403, 3.307, 6.517], [3.148, 7.397, 7.721], [1.824, 9.548, 8.045], [3.17, 6.574, 6.316], [3.683, 3.306, 8.495], [4.172, 9.455, 9.112], [5.835, 9.065, 11.184], [6.543, 6.091, 10.704], [10.265, 9.642, 13.399], [3.348, 3.399, 10.052], [3.33, 9.731, 11.415], [0.199, 6.823, 6.067], [8.494, 9.266, 6.638], [4.538, 7.1, 5.588], [6.724, 8.22, 5.067], [3.479, 1.909, 10.665], [3.865, 5.771, 16.816], [7.877, 6.436, 6.701], [0.592, 8.653, 8.632], [1.849, 4.025, 10.158], [10.077, 9.801, 9.116], [9.039, 0.416, 9.591], [0.575, 7.37, 11.331], [6.234, 8.807, 12.74], [7.638, 0.006, 8.877], [9.147, 9.432, 12.192], [5.499, 9.91, 13.644], [3.407, 5.007, 6.568], [8.854, 4.558, 8.496], [0.525, 5.787, 11.589], [5.357, 8.448, 6.005], [9.632, 8.097, 11.414], [4.016, 9.436, 6.347], [3.69, 1.171, 13.168], [8.147, 7.855, 5.856], [7.968, 3.675, 6.237], [6.979, 1.038, 6.529], [7.304, 10.127, 7.35], [2.998, 0.794, 11.754], [5.101, 5.821, 9.984], [7.927, 3.012, 13.647], [4.506, 4.257, 7.484], [0.11, 7.644, 7.468], [5.345, 5.358, 8.397], [7.801, 9.106, 12.959], [3.329, 9.028, 7.796], [9.567, 7.525, 5.088], [6.842, 2.643, 6.865], [8.288, 6.024, 12.892], [3.582, 3.409, 17.522], [10.424, 7.311, 14.314], [7.03, 3.11, 12.307], [4.334, 4.548, 10.658], [5.674, 1.723, 14.913], [4.217, 7.176, 10.341], [0.974, 4.247, 11.484], [8.98, 0.219, 11.222], [1.389, 0.961, 11.917], [10.607, 3.785, 24.653], [1.925, 1.382, 20.474], [7.32, 6.804, 17.629], [10.605, 10.475, 23.128], [5.356, 9.357, 22.84], [3.865, 2.581, 20.41], [5.515, 6.81, 20.484], [5.355, 6.635, 22.641], [5.356, 4.105, 22.831], [7.104, 3.786, 24.65], [8.576, 0.366, 18.768], [8.855, 9.36, 22.835], [3.358, 4.222, 19.422], [7.105, 5.224, 23.121], [10.608, 6.591, 24.593], [10.603, 1.342, 24.604], [5.514, 7.582, 15.958], [1.855, 9.355, 22.836], [10.764, 8.114, 20.665], [3.644, 5.463, 20.979], [1.855, 7.883, 24.225], [9.184, 3.145, 19.757], [0.924, 2.923, 15.597], [8.856, 4.11, 22.839], [1.848, 5.622, 18.97], [6.792, 2.496, 20.028], [6.908, 5.295, 21.003], [5.396, 1.215, 20.533], [5.363, 1.384, 22.644], [8.856, 6.638, 22.638], [3.602, 9.031, 24.655], [3.496, 10.541, 20.977], [3.658, 7.974, 20.468], [0.134, 1.866, 14.088], [7.392, 4.237, 19.346], [1.856, 2.636, 24.229], [9.041, 7.134, 20.504], [5.355, 7.884, 24.228], [8.93, 5.59, 19.183], [8.268, 1.617, 16.147], [10.608, 5.222, 23.122], [3.606, 6.589, 24.597], [1.86, 6.632, 22.639], [10.604, 9.032, 24.652], [3.605, 10.469, 23.127], [8.43, 10.358, 16.957], [7.105, 6.592, 24.596], [7.106, 9.033, 24.653], [8.857, 1.39, 22.644], [8.706, 1.295, 20.442], [1.857, 4.103, 22.835], [7.092, 0.194, 21.09], [3.607, 3.783, 24.652], [3.606, 5.221, 23.122], [8.855, 7.888, 24.223], [5.357, 2.638, 24.226], [3.608, 1.341, 24.596], [10.61, 4.42, 19.014], [1.852, 1.383, 22.646], [7.142, 7.84, 20.516], [6.961, 4.035, 17.37], [7.106, 10.476, 23.128], [7.074, 2.986, 15.458], [10.609, 0.637, 20.915], [5.433, 5.368, 18.867], [8.856, 2.637, 24.23], [5.004, 0.168, 18.928], [6.462, 9.733, 16.876], [7.11, 1.343, 24.604], [10.686, 5.536, 20.993], [1.548, 3.214, 19.812], [1.782, 6.906, 20.568], [0.743, 8.516, 13.876], [1.762, 3.529, 12.751], [3.598, 9.437, 19.165], [8.551, 8.369, 16.099], [7.327, 5.368, 15.345], [5.925, 5.772, 16.823], [5.1, 4.195, 15.626], [1.69, 9.042, 14.91], [8.734, 7.377, 17.246], [9.566, 6.223, 16.66], [5.029, 8.15, 18.318], [1.79, 10.058, 16.794], [2.552, 4.119, 15.348], [10.678, 3.49, 17.274], [2.267, 0.451, 18.709], [9.245, 8.056, 18.492], [5.271, 8.8, 16.886], [1.477, 8.03, 12.572], [3.701, 4.322, 16.301], [6.169, 4.482, 12.64], [10.137, 4.469, 14.688], [10.505, 10.075, 16.846], [5.965, 7.225, 13.032], [1.983, 1.288, 16.161], [2.175, 8.6, 18.187], [6.094, 1.761, 12.301], [3.97, 9.566, 16.616], [9.083, 5.873, 14.668]]}, "run_times": ["melt and quench of 2 cells with the learned potential PET-MAD, 64 runs (172 atoms): 2,159 to 6,848 s each on 4 vCPUs (AMD EPYC, Intel Xeon).", "r²SCAN relaxation, 127 runs (172 atoms): 137 to 785 s each on 16 vCPUs (AMD EPYC, Intel Xeon).", "HSE06 single point, 4 runs (172 atoms): 536 to 922 s each on 16 vCPUs (AMD EPYC, Intel Xeon)."]}